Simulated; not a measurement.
{"formula": "PbFeO(BO3)", "space_group": "Pnma", "property": "altermagnetism and spin splitting", "method": {"name": "r²SCAN+U (U = 2.5 eV on Fe)", "program": "dft", "known_error": "Its classing of a given order agreed with a second analysis for all 137 antiferromagnets in our tests, and r²SCAN overstated the largest splitting by 40% in the one metal that we set against photoemission (Yang et al., arXiv:2405.12575)."}, "notes": ["A mean splitting is over a k-mesh with points where symmetry allows no splitting, which in our tests made it typically 5% too low, and can hide most of a small one.", "The remaining notes are on the crystal's structure and ground state.", "In our tests on oxides, the gap in r²SCAN with a U missed measured ones by 0.5 eV on average, and was about as often too wide as too narrow.", "r²SCAN+U can choose the wrong magnetic order, or give one to a crystal that really has none."], "values": {"is_altermagnet": true, "largest_spin_moment_within_a_sphere_μB": 3.95, "wave_type": "d", "mean_splitting_in_the_top_1_eV_of_filled_states_eV": 0.025, "mean_splitting_in_the_bottom_1_eV_of_empty_states_eV": 0.006, "largest_splitting_in_those_filled_states_eV": 0.251, "is_clearly_below_other_sorts_of_order": true, "best_other_order_less_best_altermagnet_meV_per_magnetic_atom": 8.2}, "structure": {"cell": {"a": 7.125, "b": 6.01, "c": 8.301}, "sites": [["Pb", "4c", 0.0704, 0.25, 0.3584], ["Fe", "4a", 0, 0, 0], ["B", "4c", 0.2801, 0.25, 0.7677], ["O", "4c", 0.1802, 0.25, 0.9098], ["O", "4c", 0.3981, 0.25, 0.382], ["O", "8d", 0.168, 0.5513, 0.1969]], "relaxed_in": "r²SCAN+U (U = 2.5 eV on Fe)", "starting_structure": "a measured one from the Crystallography Open Database"}, "ground_state": {"method": "r²SCAN+U", "program": "dft", "energy_above_hull_meV_per_atom": 0, "magnetic_order": "antiferromagnetic"}, "notes_on_the_results": {"notes": ["In the calculated order, spins are opposed in all of the Fe–Fe pairs at 3.00 Å. The real crystal's pattern can be another.", "It is an altermagnet, of d-wave type. No translation or inversion takes one spin's atoms to the other's, but a twofold screw rotation does. So the two spins' bands are split, with a sign that changes across two surfaces through Γ. Of the orders that were searched, the best that isn't an altermagnet lies 8.2 meV per Fe higher. That compares the best order of each sort on the structure and k-points of the search's rougher runs, and so leaves out what each gains by relaxing. An order that alternates from cell to cell is no altermagnet. For each of the 7 distinct ways to double the cell, the one that is most like this order was also run, with no atom moved from this order's own relaxed structure. The lowest of those, which alternates across the (100) planes, lies 8.2 meV per Fe higher. The energy that is given for the best other order counts the lowest of the doubled cells too.", "The splittings leave out spin–orbit coupling, and are between each band and the same band of the other spin at its k-point. The largest splitting found in the top 1 eV of the filled states is 0.25 eV, between −1.14 and −0.89 eV from the valence top, at a point near k = (0.25, 0.2, 0). Bands are paired in order of energy, which understates a splitting where they cross. Here k is in the reciprocal axes of the conventional cell."]}, "run_times": {"this_property": ["r²SCAN+U single point, 8 runs (spin-polarised): from 28 s to 45 s (both of those: 56 atoms, 32 k-points) on 16 vCPUs, summing to 5.0 min."]}}